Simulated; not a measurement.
{"formula": "ScInTeO6", "space_group": "P-31c", "property": "electronic permittivity and Born charges", "method": {"name": "HSE06 perturbation theory, with the ions held, on the structure from r²SCAN", "program": "dft", "known_error": "In our tests of HSE06 on 19 crystals without moments, the electronic permittivity was typically 2% from the measured one, and at worst 35% too low."}, "notes": ["The indices and the reflectance, at normal incidence, hold well below the gap and above the vibrations, and the polarisability is by Clausius and Mossotti's relation. A single permittivity is a mean over directions, and the single index and the reflectance follow from the mean electronic permittivity. The principal indices are listed lowest first, and the birefringence is their spread.", "Tensors have x along a and y in the plane of a and b, and a Born tensor is that of the atom at its site's listed position, with a row for each direction of the field.", "The structure's stability wasn't tested in HSE06.", "The values leave out spin–orbit coupling.", "The remaining notes are on the crystal's structure and ground state.", "The gap in r²SCAN is typically 20 to 30% too narrow, by our tests."], "structure": {"cell": {"a": 5.261, "c": 9.054}, "sites": [["Sc", "2c", "1/3", "2/3", 0.25], ["In", "2b", 0, 0, 0], ["Te", "2d", "2/3", "1/3", 0.25], ["O", "12i", 0.0244, 0.363, 0.633]], "relaxed_in": "r²SCAN", "starting_structure": "a calculated one from the Alexandria database"}, "values": {"electronic_permittivity": 3.88, "refractive_index": 1.97, "principal_refractive_indices": [1.885, 2.011, 2.011], "birefringence": 0.126, "reflectance_below_the_gap": 0.107, "electronic_polarisability_Å3_per_formula_unit": 12.7, "electronic_permittivity_tensor": [[4.05, 0, 0], [0, 4.05, 0], [0, 0, 3.55]], "born_charges_e": [{"site": "Sc", "mean": 3.74, "tensor": [[4.28, 0, 0], [0, 4.28, 0], [0, 0, 2.66]]}, {"site": "In", "mean": 3.88, "tensor": [[3.78, -0.23, 0], [0.23, 3.78, 0], [0, 0, 4.1]]}, {"site": "Te", "mean": 5.11, "tensor": [[5.48, 0, 0], [0, 5.48, 0], [0, 0, 4.36]]}, {"site": "O", "mean": -2.12, "tensor": [[-2.32, -0.23, 0.31], [-0.21, -2.19, -0.61], [0.22, -0.68, -1.85]]}]}, "ground_state": {"method": "r²SCAN", "program": "dft", "energy_above_hull_meV_per_atom": 72, "magnetic_order": "none"}, "run_times": {"this_property": ["HSE06 single point (18 atoms, 32 k-points): 13 s on 16 vCPUs (Intel Xeon).", "HSE06 DFPT permittivity and Born charges with their ground state (18 atoms, 32 k-points, further k-points of its own for the field's response): 1.8 min on 16 vCPUs (Intel Xeon).", "Together these used 33 vCPU-minutes."]}}